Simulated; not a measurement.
{"formula": "Bi2MoO6", "space_group": "Pca2_1", "property": "Seebeck coefficient against doping and temperature", "of": {"carriers": "holes"}, "method": {"name": "Boltzmann equation at a constant relaxation time, on r²SCAN's bands with spin–orbit coupling", "program": "The DFT code and BoltzTraP2 26.3.1", "known_error": "In our only tests with gaps over 1 eV in r²SCAN, on three oxides and TiCoSb, whose gaps reach 2.2 eV, it fell short of all 14 measured coefficients, typically by a third. Our checks add no k-points between the lines that a note describes, so a value can occasionally be off by several times what they show, above all where many bands cross near an edge, as in a supercell."}, "notes": ["Each mass is that of one parabolic band with as many holes and the same conductivity or Seebeck coefficient.", "The values without an axis are for grains of all orientations side by side.", "While one sign of carrier conducts, the coefficient depends on how the relaxation time changes with energy, and not on its length. The second set of values has scattering in proportion to the density of states, which in doped crystals missed measurements by more, nearly always falling short, and sometimes had the wrong sign.", "Doping only moves the Fermi level in the static crystal's bands, which is crude at 10²¹ per cm³. Phonon drag and polarons are left out, and whether the crystal can be so doped or so heated isn't calculated."], "caution": "Some of these results are doubtful; see the notes after them.", "structure": {"cell": {"a": 5.54, "b": 16.318, "c": 5.551}, "sites": [["Bi", "4a", 0.0256, 0.0772, 0.0126], ["Bi", "4a", 0.0234, 0.5771, 0.5], ["Mo", "4a", 0.0073, 0.7496, 0.9806], ["O", "4a", 0.0723, 0.6431, 0.8836], ["O", "4a", 0.0816, 0.1445, 0.4004], ["O", "4a", 0.1973, 0.272, 0.7145], ["O", "4a", 0.2228, 0.7713, 0.6375], ["O", "4a", 0.2352, -0.0003, 0.7257], ["O", "4a", 0.2356, 0.4997, 0.211]], "relaxed_in": "r²SCAN", "starting_structure": "a measured one from the Crystallography Open Database"}, "values": {"net_doping_per_cm3": [1e+18, 1e+19, 1e+20, 1e+21], "seebeck_coefficient_microvolt_per_K": {"300 K": [628, 430, 238, 92], "600 K": [724, 526, 330, 148], "900 K": [776, 578, 380, 190]}, "seebeck_coefficient_with_scattering_by_density_of_states_microvolt_per_K": {"300 K": [575, 377, 185, 41], "600 K": [662, 464, 267, 87], "900 K": [716, 518, 320, 130]}, "seebeck_coefficient_by_axis_microvolt_per_K": {"a": {"300 K": [640, 442, 249, 84], "600 K": [728, 530, 333, 150], "900 K": [786, 587, 390, 202]}, "b": {"300 K": [618, 420, 227, 85], "600 K": [708, 510, 314, 131], "900 K": [755, 556, 358, 166]}, "c": {"300 K": [633, 435, 245, 112], "600 K": [744, 545, 350, 168], "900 K": [795, 597, 399, 207]}}, "conductivity_over_relaxation_time_1e18_per_ohm_m_s": {"300 K": [0.0081, 0.081, 0.78, 6.1], "600 K": [0.006, 0.06, 0.59, 5.0], "900 K": [0.0045, 0.045, 0.44, 3.9]}, "conductivity_over_relaxation_time_by_axis_1e18_per_ohm_m_s": {"a": {"300 K": [0.007, 0.07, 0.69, 5.8], "600 K": [0.0055, 0.055, 0.54, 4.6], "900 K": [0.0042, 0.042, 0.41, 3.7]}, "b": {"300 K": [0.011, 0.11, 1.1, 7.6], "600 K": [0.0076, 0.076, 0.74, 5.9], "900 K": [0.0052, 0.052, 0.51, 4.3]}, "c": {"300 K": [0.006, 0.06, 0.57, 5.0], "600 K": [0.0049, 0.049, 0.49, 4.5], "900 K": [0.004, 0.04, 0.4, 3.7]}}, "fermi_level_below_the_valence_band_top_eV": {"300 K": [-0.13, -0.07, 0.0, 0.1], "600 K": [-0.32, -0.2, -0.08, 0.07], "900 K": [-0.54, -0.36, -0.18, 0.02]}, "conductivity_mass_in_electron_masses": {"300 K": [3.5, 3.5, 3.6, 4.6], "600 K": [4.7, 4.7, 4.8, 5.7], "900 K": [6.3, 6.3, 6.4, 7.3]}, "seebeck_mass_in_electron_masses": {"300 K": [2.8, 2.8, 2.9, 3.3], "600 K": [3.0, 3.0, 3.0, 3.0], "900 K": [3.0, 3.0, 3.0, 2.9]}, "highest_power_factor_over_relaxation_time_1e10_W_per_m_K2_s": {"300 K": 5.4, "600 K": 11, "900 K": 14}, "doping_at_that_power_factor_per_cm3": {"300 K": 4e+20, "600 K": 7e+20, "900 K": 1e+21}, "seebeck_coefficient_at_that_power_factor_microvolt_per_K": {"300 K": 141, "600 K": 170, "900 K": 190}, "gap_of_these_bands_eV": 2.39}, "ground_state": {"method": "r²SCAN", "program": "dft", "energy_above_hull_meV_per_atom": 0, "magnetic_order": "none"}, "notes_on_the_results": {"notes": ["The bands have a gap of 2.39 eV, against a gap of 2.39 eV without spin–orbit coupling.", "The sums count the calculated bands' states within 1.2 eV of the band edges, with BoltzTraP2's limit on the Fermi function's argument (fd._FD_XMAX) set to 60. For the second set, our script finds the mean squared velocity at each energy in bins of 0.005 meV, on up to eight randomly shifted k-meshes.", "BoltzTraP2 interpolated the bands from 369 k-points that symmetry leaves distinct, and misses further points near the edges by about 1 meV. The crystal's lattice planes lie up to 16.3 Å apart, so each k-point near a band edge was put on a line of 16 across the zone, at right angles to those planes. As a check, the sums were repeated with lines of half as many, and with a Fourier series that is smoother from one line to the next, each time with other random shifts. That changes the given tables of Seebeck coefficients and conductivities by 4% or less, with a coefficient's size taken as at least 86 μV/K and at most 500.", "The highest power factor is sought among the dopings of 10¹⁷ to 10²¹ per cm³ that give the coefficient the carriers' own sign, and leave the Fermi level within 0.5 eV of the gap. At 900 K it is still rising at one of those limits.", "The remaining notes are on the crystal's structure and ground state.", "Only estimates put some other structures of this formula higher, so one may still be lower. They rest partly on a stored DFT result in the DFT code's r²SCAN+rVV10, shifted by a fit to the scale of the DFT code's r²SCAN, and partly on a structure that a learned potential relaxed, and DFT didn't.", "Without spin–orbit coupling, a wide gap in r²SCAN of an oxide of Bi is typically within about 10% of the measured edge of absorption."]}, "run_times": {"this_property": ["r²SCAN+SOC single point with band energies, 6 runs (36 atoms, 18 k-points): from 49 s (bands at 4 k-points) to 5.8 min (bands at 98 k-points) on 16 vCPUs, summing to 20 min.", "BoltzTraP2, band interpolation and Boltzmann transport, 3 runs (36 atoms, 54 bands): from 31 s (204 irreducible k-points) to 61 s (369 irreducible k-points) on 4 vCPUs (AMD EPYC), summing to 2.3 min.", "Together these used 5.5 vCPU-hours."]}}